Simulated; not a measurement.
{"formula": "Ca3Fe4P4", "space_group": "I-43m", "property": "magnetic ground state among collinear orders", "method": {"name": "r²SCAN", "program": "dft", "known_error": "On insulators without a U in our tests, it told rightly whether a magnet has a net moment or is an antiferromagnet in 124 of 135, missed measured ordered moments by 0.4 μB on average, and gave an order to 9 of 22 that really have none. Its competing phases and elements may have used any of our builds. Put on one zero, their energies agreed within 0.13 meV per atom in nine of ten, but about one magnetic run in fifty ended in another state."}, "notes": ["The moments are spins alone, and a site's is that within a sphere whose radius is about 0.4 of its atom's shortest bond.", "r²SCAN puts the magnetic metals Cr, Fe and Co too low in energy beside many of their compounds, so one that has been made can seem unstable, most of all where that element is among its competing phases.", "r²SCAN's large moments can open a gap in a chalcogenide or pnictide of Fe, Co or Ni that is really a metal, as FeSe is, though a real gap may also be over twice as wide."], "caution": "Some of these results are doubtful; see the notes after them.", "structure": {"cell": {"a": 7.148}, "sites": [["Ca", "6b", 0, 0.5, 0.5], ["Fe", "8c", 0.1328, 0.1328, 0.1328], ["P", "8c", 0.3132, 0.3132, 0.3132]], "relaxed_in": "r²SCAN", "starting_structure": "a calculated one from the Alexandria database"}, "values": {"magnetic_order": "antiferromagnetic", "kind_of_order_is_decided_in_this_method": true, "net_moment_μB_per_formula_unit": 0.0, "site_moments_μB": {"Fe": [2.28, -2.28]}, "list_of_orders": [{"order": "the ground state's order (spins opposed in none of the Fe–Fe pairs at 2.69 Å and all at 4.29 Å)", "energy_meV_per_magnetic_atom": -383}, {"order": "spins opposed in 2/3 of the Fe–Fe pairs at 2.69 Å and 2/3 at 4.29 Å", "energy_meV_per_magnetic_atom": -229}, {"order": "spins opposed in 2/3 of the Fe–Fe pairs at 2.69 Å and half at 4.29 Å", "energy_meV_per_magnetic_atom": -223}, {"order": "spins opposed in 2/3 of the Fe–Fe pairs at 2.69 Å and 1/3 at 4.29 Å", "energy_meV_per_magnetic_atom": -178}, {"order": "parallel spins (1.7 μB on Fe)", "energy_meV_per_magnetic_atom": 0}]}, "ground_state": {"method": "r²SCAN", "program": "dft", "energy_above_hull_meV_per_atom": 56}, "notes_on_the_results": {"notes": ["By their coarse meshes of k-points, the list's energies can be several meV off.", "Spins are parallel out to 2.69 Å, and opposed in all of the Fe–Fe pairs at 4.29 Å and in none at 5.58 Å. The spins form (100) layers 1.7 to 1.9 Å apart, two up and two down.", "This is the lowest state found from 21 collinear starts. The list's distances and energies, per Fe, are from rougher runs with fewer k-points, on one structure close to the final one. With the two compared states relaxed and with the full k-points, this state lies 225 meV per Fe below parallel spins. The list leaves out further states, from −171 up. In the list, the states at −229, −223, −178 and 0 are metals."]}}